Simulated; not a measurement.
{"fragment": "CpH", "formula": "C5H6", "abbreviations": {"CpH": "cyclopentadiene, C5H6"}, "face": "CsCl-type RuSi(110)", "about": "Part of a network of reactions for the thermal atomic layer deposition of RuSi on itself. The slab was cut from the crystal at rev-vdW-DF2's lattice (a = 2.931 Å), and is 6.3 Å thick, with its lowest 50% of atoms held and Ru and Si outermost. In rev-vdW-DF2 it had the lowest surface energy of 8 endings of 5 low-index faces that aren't polar, each in its smallest cell, at chemical potentials midway between those of the film's equilibria with its two neighbouring solids. In rev-vdW-DF2's tests of this slab with Cl, CO and an adatom, a finer k-mesh than the energies' moved an energy of adsorption by up to 0.03 eV (1.5%), a wider cell (where the site was the same) by 0.02 eV (1.1%), and more held layers by 0.04 eV (2.2%), where the percentages are of those energies' mean size. The film is taken to be this form of the crystal, though it may grow in another, or be amorphous.", "method": "Plane-wave PAW DFT. rev-vdW-DF2 made the structures and vibrations, from starts that learned potentials proposed, and r²SCAN+rVV10, optB88-vdW and RPBE are single points on those structures. optB88-vdW is close kin to rev-vdW-DF2, so their agreement shows little, and RPBE has no dispersion, so it binds large fragments too weakly. A star marks what is adsorbed. Each fragment is alone in its cell on a clean face, where a film that grows is crowded and rough. Energies are electronic, with no zero-point energy unless they say so. The slab is Ru32Si32, with its lowest 32 atoms held, in a cell of 0.97 nm² by 22.5 Å, with a dipole correction. Its k-mesh is 2×2 shifted for structures and 3×3 for energies, which are extrapolated from a Gaussian smearing of 0.2 eV. Each energy had a search for lower electronic states. rev-vdW-DF2's also tested for a magnet, and the other methods have spin only where it found one. Free molecules and solids were relaxed in rev-vdW-DF2 too, in cells and meshes of their own, and each method has one cutoff for them and the slab. Atoms count as bonded within 1.22 times the sum of their covalent radii plus 0.1 Å, and hollows of different stacking aren't told apart. Wavenumbers are with the slab held still, so by the reduced mass the stretch of a bond to one of its atoms is too low, by up to about half where that atom is much the lighter.", "search": "The learned potential PET-MAD relaxed 112 starts, which were made by docking it at random sites. It then tried 96 changes to the lowest. Another learned potential relaxed 144 more starts. DFT relaxed 2 of the proposed structures.", "known_errors": ["Against 9 binding energies of H, O and small molecules on Ru, Rh and Ir, derived from measurements, the mean absolute error was 0.33 eV (29% of the mean size) in rev-vdW-DF2, 0.49 (43%) in r²SCAN+rVV10, 0.33 (29%) in optB88-vdW and 0.29 (25%) in RPBE. In rev-vdW-DF2, all of them were too strong. RPBE's error is mostly that of NH₃ and two alkanes, which it binds too weakly or not at all. In rev-vdW-DF2, 7 differences between them of over 0.2 eV (0.61 on average) were 25% off, and 100% had the right sign. So rev-vdW-DF2 missed our pass mark (0.2 eV and 25%, with differences under 50% off and 85% right in sign). Trends between faces are barely tested. No measured case had a halogen, a precursor or a large ligand, or was on Mo or a compound.", "A random 75 early fragments were searched again, about three times as hard and from another seed. In rev-vdW-DF2 that found a state over 0.1 eV lower (3% of a mean formation energy) in 6 of them, by at most 0.8 eV. The larger ones among them had had about 50 to 65 starts on PET-MAD, where later ones have 112."], "adsorption_energy_eV": {"reaction": "CpH(g) → CpH*", "rev-vdW-DF2": -1.41, "r²SCAN+rVV10": -1.52, "optB88-vdW": -1.28, "RPBE": -0.1, "range": "1.42 eV, 132% of their mean size (0.24 eV without RPBE)", "signs": "agree"}, "formation_energy_eV": {"reaction": "5 CH4(g) → CpH* + 7 H2(g)", "rev-vdW-DF2": 4.59, "r²SCAN+rVV10": 5.24, "optB88-vdW": 4.7, "RPBE": 6.4, "range": "1.81 eV, 35% of their mean size (0.65 eV without RPBE)", "signs": "agree"}, "desorption": {"about": "Whole, by detailed balance with an ideal gas, assuming that every collision sticks with no barrier, on 15 sites a nm². It may react sooner. The adsorbate's atoms vibrate harmonically on a rigid slab, with imaginary modes and those under 50 cm⁻¹ raised to that, which understates the entropy of what is loosely bound.", "°C": [200, 300, 400], "rev-vdW-DF2_zero_point_change_on_adsorbing_eV": 0.05, "free_energy_of_adsorption_at_10_Pa_eV": {"rev-vdW-DF2": [-0.01, 0.27, 0.55], "r²SCAN+rVV10": [-0.12, 0.16, 0.44], "optB88-vdW": [0.12, 0.41, 0.68]}, "log10_rate_constant_per_s": {"rev-vdW-DF2": [3.9, 6.3, 8.0], "r²SCAN+rVV10": [2.7, 5.4, 7.2], "optB88-vdW": [5.3, 7.5, 9.0], "range": [2.6, 2.1, 1.8]}, "unbound_at_this_structure_or_too_weakly_bound_for_a_rate_in": ["RPBE"]}, "in_rev-vdW-DF2": {"bonded": "C to 1 Ru (×4)", "bonds_to_the_slab_Å": {"C1–Ru(s)": [2.29], "C3–Ru(s)": [2.29], "C5–Ru(s)": [2.31], "C10–Ru(s)": [2.32]}, "own_bonds_Å": {"C1–C3": 1.5, "C3–C5": 1.42, "C5–C7": 1.52, "C1–C10": 1.42, "C7–C10": 1.52}, "bader_charge_e": -0.23, "bader_charges_e": {"C1": -0.14, "C3": -0.14, "C5": -0.11, "C7": 0.03, "C10": -0.11}, "work_function_eV": {"clean": 5.14, "with_it": 4.25}, "d_band_centre_of_the_bonded_atoms_when_clean_eV": -1.33, "largest_move_of_a_slab_atom_Å": 0.2, "wavenumbers_cm-1": "107 113 139 232 303 326 449 574 730 740 792 803 859 889 910 948 953 957 1043 1056 1098 1224 1237 1295 1338 1392 1423 2872 2926 3080 3087 3097 3101", "poses_and_their_eV_above_it_on_the_structures_mesh": [["C to 1 Ru (×4)", 0.0], ["C to 1 Ru (×3); C to 1 Si", 0.38]], "structure_Å": "C1 0.00 0.00 2.10; H2 1.05 -0.04 2.40; C3 -0.86 -1.22 2.10; H4 -0.46 -2.20 2.39; C5 -2.21 -0.82 2.28; H6 -2.96 -1.50 2.67; C7 -2.21 0.64 2.69; H8 -2.27 0.68 3.79; H9 -3.07 1.24 2.33; C10 -0.83 1.13 2.28; H11 -0.45 2.08 2.67; Ru(s) -0.22 0.99 0.05; Ru(s) -1.87 -1.35 0.05"}, "run_times": ["a search for a fragment's poses with the learned potential PET-MAD (75 atoms): 416 s on 16 vCPUs (Intel Xeon).", "relaxations with a learned potential, and not DFT (75 atoms): 14 s on one shared H100.", "rev-vdW-DF2 relaxation of a slab, 3 runs (64 to 75 atoms): 22 to 170 s each on 16 vCPUs (AMD EPYC, Intel Xeon).", "rev-vdW-DF2 single point on a slab, with a search for lower electronic states, 3 runs (64 to 75 atoms): 13 to 351 s each on 16 vCPUs (AMD EPYC, Intel Xeon).", "r²SCAN+rVV10 single point on a slab, with a search for lower electronic states, 2 runs (64 to 75 atoms): 57 to 349 s each on 16 vCPUs (AMD EPYC, Intel Xeon).", "optB88-vdW single point on a slab, with a search for lower electronic states, 2 runs (64 to 75 atoms): 25 to 139 s each on 16 vCPUs (AMD EPYC, Intel Xeon).", "RPBE single point on a slab, with a search for lower electronic states, 2 runs (64 to 75 atoms): 15 to 19 s each on 16 vCPUs (AMD EPYC).", "rev-vdW-DF2 force constants of an adsorbate by finite differences in the DFT code, 2 runs (75 atoms): 495 to 862 s each on 16 vCPUs (AMD EPYC, Intel Xeon)."]}